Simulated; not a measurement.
{"formula": "ScIn(BO3)2", "space_group": "R-3", "property": "surface energy and band edges", "of": {"face": "(1 0 -1 7)", "termination": "half a plane of InO2, with BO at 0.52 Å beneath it as cut"}, "method": {"name": "r²SCAN on a slab, with HSE06 for the band edges that are marked so", "program": "dft", "known_error": "In our tests on ten faces, ionisation energies were on average 0.4 eV off in HSE06 and 0.8 in r²SCAN, and up to 1.1 and 1.7 too low (MgO), and seven faces' affinities 0.3 and 0.4 eV off on average, and up to 0.9 and 1.2; the surface energy is untested."}, "notes": ["The band edges are the crystal's own, and leave out the face's states in the gap.", "The cut leaves half of one plane on each side, and a face that ends in a whole plane can have very different values.", "The cut breaks 9.5 In–O (2.18 Å) and 3.8 Sc–O (2.12 Å) bonds per nm², for the two new faces together.", "The slab is bare and stoichiometric. A learned potential (PET-OMat) chose its cut and starting positions, from which r²SCAN relaxed it, with its middle held. A reconstruction may have been missed.", "The remaining notes are on the crystal's structure and ground state.", "The gap in r²SCAN is typically 20 to 30% too narrow, by our tests."], "caution": "Some of these results are doubtful; see the notes after them.", "structure": {"cell": {"a": 4.804, "c": 15.387}, "sites": [["Sc", "3a", 0, 0, 0], ["In", "3b", 0, 0, 0.5], ["B", "6c", 0, 0, 0.2503], ["O", "18f", 0.0084, 0.2907, 0.7493]], "relaxed_in": "r²SCAN", "starting_structure": "a calculated one, made by putting other elements into a structure from the Materials Project or the Crystallography Open Database and relaxing it with the learned potential PET-OMat", "slab": {"atoms": 180, "thickness_A": 17.5, "surface_cell": {"a": 9.61, "b": 11.24, "gamma": 102.3}}}, "values": {"surface_energy_J_per_m2": 1.19, "ionisation_energy_eV": 7.49, "electron_affinity_eV": 2.65, "ionisation_energy_hse06_eV": 8.32, "electron_affinity_hse06_eV": 2.34, "gap_at_face_eV": 2.86, "filled_surface_states_above_valence_top_eV": 0.72, "empty_surface_states_below_conduction_bottom_eV": 1.25, "tensile_surface_stress_averaged_over_directions_N_per_m": -0.7, "outer_atoms_move_out_from_slab_middle_A": {"In": -0.68, "O": -0.06}}, "ground_state": {"method": "r²SCAN", "program": "dft", "energy_above_hull_meV_per_atom": 0, "magnetic_order": "none"}, "notes_on_the_results": {"notes": ["Relaxing moves In atoms by up to 1.0 Å, so the values are of a face that has rearranged, and may no longer end as it was cut."]}, "run_times": {"this_property": ["The learned potential PET-OMat, first guess at the structure, which DFT may not use (10 atoms): 9 s on 4 vCPUs (AMD EPYC).", "The learned potential PET-OMat, screening and relaxations of candidate slabs, 3 runs (at most 128 atoms): from 1.8 min (1 face) to 12 min (14 faces) on 16 vCPUs (AMD EPYC), summing to 18 min.", "r²SCAN relaxation in a fixed cell, 10 runs (cell with vacuum): from 19 s (30 atoms, 12 k-points, 7 steps) to 2.1 min (180 atoms, 4 k-points, 5 steps) on 16 vCPUs (Intel Xeon), summing to 6.7 min.", "r²SCAN single point, 11 runs (cell with vacuum): from 14 s (30 atoms, 20 k-points) to 1.8 min (180 atoms, 6 k-points) on 16 vCPUs (Intel Xeon), summing to 7.1 min.", "r²SCAN single point, 7 runs: from 12 s (10 atoms, 135 k-points) to 64 s (40 atoms, 6 k-points, cell with vacuum) on 4 vCPUs (Intel Xeon), summing to 4.3 min.", "r²SCAN single point with band energies, 5 runs (cell with vacuum): from 45 s (50 atoms, 20 k-points, bands at 38 k-points) to 7.0 min (180 atoms, 6 k-points, bands at 14 k-points) on 16 vCPUs (Intel Xeon), summing to 10 min.", "r²SCAN single point with band energies, 2 runs (10 atoms, bands at 1 k-point): 5 s (4×4×4 k-mesh) and 5 s (81 k-points) on 4 vCPUs (Intel Xeon).", "HSE06 single point with band energies (10 atoms, 4×4×4 k-mesh, bands at 1 k-point): 11 s on 16 vCPUs (AMD EPYC).", "HSE06 single point, 5 runs (cell with vacuum): from 50 s (30 atoms, 9 k-points) to 6.3 min (120 atoms, 4 k-points) on 16 vCPUs (Intel Xeon), summing to 10 min.", "Together these used 14 vCPU-hours.", "These runs were for 5 cuts of its faces together."]}}